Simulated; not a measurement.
{"formula": "CaF2", "space_group": "Fm-3m", "property": "a dopant's or impurity's charge states, levels and formation energy", "of": {"defect": "K on Ca's site"}, "series": ["Guests on Ca's site in CaF2 (Fm-3m)", "K on Ca's site in different crystals"], "results": {"r²SCAN": {"method": {"name": "r²SCAN supercell at one k-point, searched from several starting structures in PBEsol, corrected for its size, and set against HSE06's band edges, with the energies of the states that are stable or nearly so from a larger supercell of 117 atoms", "program": "VASP 6.6.1 for the supercells and the alignment of the band edges, and our DFT code for the host's permittivities, gap in HSE06 and competing phases, with our own scripts for the search, the relaxations and the size correction", "known_error": "As it's run here, 23 levels of single acceptors were 0.20 eV from measured ones on average, or 48% of their mean depth, and mostly too deep. It gave no value for 1 more, which may be the harder ones. The tests of the method as it's run here weren't blind: the calculation, and our rules for which values count, were refined after results on those cases had been seen, though nothing was fitted to them. With earlier builds and no larger supercell, a blind test missed our pass mark on 15 acceptors, whose depths were 0.20 eV from measured ones on average (75% of the mean depth), and mostly too large. Localised holes have come out as much as 0.8 eV too deep, which for Zn in Ga₂O₃ was 108% of the measured depth. Formation energies were checked only for 8 interstitial 3d metals in Si, and were 0.43 eV (16%) from measured ones on average, and mostly too low.", "formation_energies": "They are VASP's, all lowered by 0.04 eV, which is our DFT code's difference from it on single points at a charge of −1, each with its own elements. That is because VASP's PAW files here are lighter."}, "values": {"host_band_gap_in_HSE06_eV": 9.44, "stable_charges": [0, -1], "further_charges_may_be_stable": true, "transition_levels": [{"charges": "0/-1", "rests_on": "the carrier's orbital in the distorted cell without it, which avoids self-interaction", "above_valence_band_eV": 2.44, "below_conduction_band_eV": 7.0, "kind": "hole localised at the defect"}], "formation_energy_with_fermi_level_at_valence_band_top_eV": {"0": 0.83, "-1": 3.28}, "formation_energy_with_fermi_level_in_mid_gap_eV": -1.44, "growth_for_these_energies": {"favours_the_defect": "most", "chemical_potentials_from_elements_at_0_K_eV": {"K": -4.77, "Ca": -10.54}, "in_equilibrium_with": ["F₂ gas at 1000 K and 1 bar", "solid KF from the Materials Project"]}, "unpaired_electrons": {"0": 1, "-1": 0}, "capture_of_a_carrier": {"charge_before": 0, "captures": "electron", "zero_phonon_line_eV": 7.0, "relaxation_energy_eV": 2.79, "mean_phonon_energy_meV": 54, "huang_rhys_factor": 52.0, "classical_barrier_to_nonradiative_capture_eV": 1.59, "emission_peak_if_radiative_eV": 4.21, "emission_width_at_300_K_eV": 1.03}}, "bader_charges": {"method": "Bader's partition of r²SCAN's density in our DFT code, on VASP's structures and spins, in units of e. They are usually much smaller than formal charges.", "by_the_cell's_charge": {"−1": {"guest": 0.87, "atom_that_it_replaces": 1.69, "nearest_neighbours": [{"element": "F", "count": 8, "mean_charge": -0.84, "in_the_perfect_crystal": -0.85}]}}}, "second_code": {"method": "Our DFT code repeated the stable states in r²SCAN as single points on VASP's structures and spins, with its own PAW files and its own energies of the elements. It then searched each for a lower electronic state, with the spin free and the atoms held. The structures, the band edges, any change in a larger supercell and any hydrogen-like estimate are taken from the first calculation, so those aren't checked. For a localised carrier only the closed shell at its structure was repeated, since its energy is taken from that.", "levels_above_valence_band": {"(0/−1)": {"VASP_eV": 2.44, "dft_eV": 2.46, "difference_as_percent_of_the_gap": 0.1}}, "formation_energy_from_the_elements_in_mid_gap": {"VASP_eV": 4.36, "dft_eV": 4.33, "difference_as_percent": -0.8}, "search_by_charge": {"−1": "It found no state more than 0.05 eV lower."}}}, "HSE06": {"method": {"name": "HSE06 supercell at one k-point, with the atoms relaxed from where r²SCAN left them after a search in PBEsol, and from its own state with a further hole, and corrected for its size, with r²SCAN's changes of energy in a larger supercell of 117 atoms", "program": "Our DFT code, after the semilocal runs in VASP 6.6.1, with our own scripts for the search, the relaxations and the size correction", "known_error": "As it's run here, 22 levels of single acceptors were 0.12 eV from measured ones on average, or 29% of their mean depth. It gave no value for 2 more, which may be the harder ones. The tests of the method as it's run here weren't blind: the calculation, and our rules for which values count, were refined after results on those cases had been seen, though nothing was fitted to them. It usually binds a localised hole less deeply than the study in r²SCAN does."}, "values": {"host_band_gap_eV": 9.44, "stable_charges": [1, 0, -1], "further_charges_may_be_stable": true, "transition_levels": [{"charges": "+1/0", "above_valence_band_eV": 0.71, "below_conduction_band_eV": 8.73}, {"charges": "0/-1", "above_valence_band_eV": 1.07, "below_conduction_band_eV": 8.37}], "capture_of_a_carrier": {"charge_before": 0, "captures": "electron", "zero_phonon_line_eV": 8.37, "relaxation_energy_eV": 3.02, "mean_phonon_energy_meV": 57, "huang_rhys_factor": 52.6, "classical_barrier_to_nonradiative_capture_eV": 2.37, "emission_peak_if_radiative_eV": 5.35, "emission_width_at_300_K_eV": 1.09}}}, "DD-RSH-CAM": {"method": {"name": "DD-RSH-CAM supercell at one k-point, with the atoms relaxed from where r²SCAN left them after a search in PBEsol, and from its own state with a further hole, and corrected for its size, with r²SCAN's changes of energy in a larger supercell of 117 atoms", "program": "Our DFT code, after the semilocal runs in VASP 6.6.1, with our own scripts for the search, the relaxations and the size correction", "known_error": "As it's run here, 20 levels of single acceptors were 0.53 eV from measured ones on average, or 122% of their mean depth, and mostly too deep. We count that as a miss. It gave no value for 4 more, which may be the harder ones. The tests of the method as it's run here weren't blind: the calculation, and our rules for which values count, were refined after results on those cases had been seen, though nothing was fitted to them. Localised holes have come out over 1 eV too deep, which for Li in MgO is over 150% of the measured depth."}, "values": {"host_band_gap_eV": 13.34, "stable_charges": [0, -1], "further_charges_may_be_stable": true, "transition_levels": [{"charges": "0/-1", "above_valence_band_eV": 3.72, "below_conduction_band_eV": 9.62}], "capture_of_a_carrier": {"charge_before": 0, "captures": "electron", "zero_phonon_line_eV": 9.62, "relaxation_energy_eV": 3.46, "mean_phonon_energy_meV": 63, "huang_rhys_factor": 55.2, "classical_barrier_to_nonradiative_capture_eV": 2.74, "emission_peak_if_radiative_eV": 6.16, "emission_width_at_300_K_eV": 1.2}}}}, "agreement": "The functionals r²SCAN, HSE06 and DD-RSH-CAM agree that this defect can turn negative (an acceptor level), but not on whether it can also turn positive (a donor level): in r²SCAN and DD-RSH-CAM it is stable at a charge of 0 and −1; in HSE06 at +1, 0 and −1. A level counts here however deep it is, and needn't dope the crystal. In DD-RSH-CAM a state at a disputed charge isn't counted, so that difference may not be real. Further charges may be stable in each. The one level that can be compared is (0/−1): r²SCAN, HSE06 and DD-RSH-CAM put it 26%, 11% and 28% of the way up their gaps, and differ by 17% of the gap. These results aren't independent: the hybrids start from r²SCAN's structures and spins, from each other's, or from their own with a further hole, and try no other charge, and r²SCAN takes HSE06's band edges.", "formation_energy_from_the_elements_in_mid_gap": {"about": "The guest comes from its element at 0 K, and any atom that it replaces returns to its own, so no compound limits their chemical potentials. The Fermi level is in the middle of HSE06's gap, and each method has its own lowest charge there. The elements have r²SCAN's structures and magnetic orders in each method, but for weak moments and moves worth under 0.05 eV, and any change that r²SCAN found in a larger supercell is added in each, unless the notes on HSE06 say otherwise. Unless it's noted otherwise, the r²SCAN and rev-vdW-DF2 values are VASP's, shifted by our DFT code's difference from it on single points in r²SCAN. The HSE06 value comes from the same code and supercells as its levels, with no dispersion forces. The rev-vdW-DF2 value comes from single points in VASP on r²SCAN's structures and spins, at each charge within 0.5 eV of the lowest in r²SCAN. HSE06's and rev-vdW-DF2's formation energies haven't been checked against measurements.", "r²SCAN": {"program": "VASP, shifted towards our DFT code", "charge": -1, "energy_eV": 4.33}, "HSE06": {"program": "our DFT code", "charge": -1, "energy_eV": 4.39, "by_charge_with_fermi_level_at_valence_band_top_eV": {"+1": 7.34, "0": 8.05, "−1": 9.12}}, "rev-vdW-DF2": {"program": "VASP, shifted towards our DFT code", "charge": -1, "energy_eV": 4.15}, "agreement": {"on_the_sign": "they agree", "spread_eV": 0.24, "spread_as_percent_of_the_mean_size": 6}}, "explaining_quantities": {"about": "These are for the first supercell, and the charges that came out stable, except those whose energy is only an estimate. Each functional relaxes from the last one's structure, and stops once it's predicted to gain under 8 meV more (16 in r²SCAN, after its first step), so distances may be a few hundredths of an Å off its own minimum, or still the last one's. One k-point can split bonds that should be equal, by as much as 6% for a soft centre in a narrow gap, and so a splitting of that size doesn't show a real distortion. A guest's move off its site may be false too. Orbitals are Kohn–Sham ones at the supercell's one k-point, which misses the band edges, and count from that functional's own valence-band top with no correction for the cell's charge, so they aren't transition levels. The nearest atoms needn't all be bonded.", "host_band_edges_on_r²SCAN's_structure_with_the_mean_potentials_aligned": {"r²SCAN": {"valence_band_top_eV": 0.0, "conduction_band_bottom_eV": 8.04}, "HSE06": {"valence_band_top_eV": -1.04, "conduction_band_bottom_eV": 8.41}}, "host_static_permittivity_in_r²SCAN_principal_values": [7.2, 7.2, 7.2], "r²SCAN": {"moments_and_shares": "within VASP's atomic spheres", "nearest_atoms_of_the_replaced_atom_Å": {"F": [2.35, 2.35, 2.35, 2.35, 2.35, 2.35, 2.35, 2.35]}, "by_charge": {"0": {"nearest_atoms_Å": {"F": [2.49, 2.5, 2.52, 2.53, 2.53, 2.53, 2.54, 2.66]}, "guest_off_its_site_Å": 0.06, "largest_move_of_a_host_atom_Å": 0.44, "percent_of_the_trapped_carrier_on_the_guest": 1}, "-1": {"no_atom_moved_in_this_functional": true, "nearest_atoms_Å": {"F": [2.55, 2.55, 2.55, 2.55, 2.55, 2.55, 2.55, 2.55]}, "guest_off_its_site_Å": 0.0, "largest_move_of_a_host_atom_Å": 0.19, "the_cell's_moment_μB": 0, "highest_filled_orbital": {"eV": 0.07, "percent_on_the_guest": 0}, "lowest_empty_orbital": {"eV": 8.7, "percent_on_the_guest": 9}}}}, "HSE06": {"moments_and_shares": "Hirshfeld's and Voronoi's, in our DFT code", "nearest_atoms_of_the_replaced_atom_Å": {"F": [2.35, 2.35, 2.35, 2.35, 2.35, 2.35, 2.35, 2.35]}, "by_charge": {"+1": {"nearest_atoms_Å": {"F": [2.5, 2.51, 2.55, 2.55, 2.56, 2.56, 2.61, 2.65]}, "guest_off_its_site_Å": 0.08, "largest_move_of_a_host_atom_Å": 0.59, "the_cell's_moment_μB": 2, "moment_on_the_guest_μB": 0.01, "highest_filled_orbital": {"eV": -0.01, "percent_on_the_guest": 0}, "lowest_empty_orbital": {"eV": 2.72, "percent_on_the_guest": 1}}, "0": {"nearest_atoms_Å": {"F": [2.51, 2.52, 2.54, 2.55, 2.55, 2.56, 2.56, 2.69]}, "guest_off_its_site_Å": 0.05, "largest_move_of_a_host_atom_Å": 0.49, "the_cell's_moment_μB": 1, "moment_on_the_guest_μB": 0.0, "highest_filled_orbital": {"eV": 0.03, "percent_on_the_guest": 0}, "lowest_empty_orbital": {"eV": 2.73, "percent_on_the_guest": 0}}, "-1": {"no_atom_moved_in_this_functional": true, "nearest_atoms_Å": {"F": [2.55, 2.55, 2.55, 2.55, 2.55, 2.55, 2.55, 2.55]}, "guest_off_its_site_Å": 0.0, "largest_move_of_a_host_atom_Å": 0.19, "the_cell's_moment_μB": 0, "highest_filled_orbital": {"eV": 0.06, "percent_on_the_guest": 0}, "lowest_empty_orbital": {"eV": 10.12, "percent_on_the_guest": 1}}}}, "DD-RSH-CAM": {"moments_and_shares": "Hirshfeld's and Voronoi's, in our DFT code", "nearest_atoms_of_the_replaced_atom_Å": {"F": [2.35, 2.35, 2.35, 2.35, 2.35, 2.35, 2.35, 2.35]}, "by_charge": {"+1": {"is_settled": false, "nearest_atoms_Å": {"F": [2.43, 2.49, 2.51, 2.52, 2.55, 2.58, 2.6, 2.66]}, "guest_off_its_site_Å": 0.13, "largest_move_of_a_host_atom_Å": 0.58, "the_cell's_moment_μB": 2, "moment_on_the_guest_μB": 0.02, "highest_filled_orbital": {"eV": -0.03, "percent_on_the_guest": 0}, "lowest_empty_orbital": {"eV": 6.71, "percent_on_the_guest": 2}}, "0": {"nearest_atoms_Å": {"F": [2.51, 2.53, 2.53, 2.54, 2.54, 2.57, 2.57, 2.7]}, "guest_off_its_site_Å": 0.06, "largest_move_of_a_host_atom_Å": 0.51, "the_cell's_moment_μB": 1, "moment_on_the_guest_μB": 0.0, "highest_filled_orbital": {"eV": 0.02, "percent_on_the_guest": 0}, "lowest_empty_orbital": {"eV": 8.13, "percent_on_the_guest": 1}}, "-1": {"nearest_atoms_Å": {"F": [2.56, 2.56, 2.56, 2.56, 2.56, 2.56, 2.56, 2.56]}, "guest_off_its_site_Å": 0.0, "largest_move_of_a_host_atom_Å": 0.21, "the_cell's_moment_μB": 0, "highest_filled_orbital": {"eV": 0.04, "percent_on_the_guest": 0}, "lowest_empty_orbital": {"eV": 14.03, "percent_on_the_guest": 2}}}}}, "structure": {"host": {"relaxed_in": "r²SCAN", "relaxed_by": "our DFT code", "cell": {"a": 5.438}, "sites": [["Ca", "4a", 0, 0, 0], ["F", "8c", 0.25, 0.25, 0.25]], "starting_structure": "a measured one from the Crystallography Open Database"}, "defect_in_r²SCAN": {"supercell_vectors_Å": [[-2.719, 5.438, 8.157], [8.157, 5.438, 2.719], [-8.157, 5.438, -2.719]], "the_16_nearest_atoms_from_the_guest_by_charge_Å": {"0": [["F", -1.45, -1.42, 1.45], ["F", 1.49, 1.5, -1.34], ["F", -1.46, -1.41, -1.48], ["F", -1.42, 1.47, -1.49], ["F", 1.49, -1.41, -1.47], ["F", -1.42, 1.53, 1.44], ["F", 1.53, -1.43, 1.43], ["F", 1.39, 1.41, 1.78], ["Ca", -2.68, 0.06, 2.69], ["Ca", 0.02, -2.67, 2.7], ["Ca", 0.0, -2.66, -2.72], ["Ca", -2.71, -2.67, -0.02], ["Ca", -2.68, 2.71, -0.05], ["Ca", 2.73, 0.07, -2.7], ["Ca", 2.74, -2.7, -0.06], ["Ca", -2.69, 0.05, -2.76]], "-1": [["F", -1.48, -1.46, 1.47], ["F", 1.48, -1.46, -1.47], ["F", -1.47, -1.46, -1.48], ["F", 1.48, 1.46, -1.47], ["F", 1.47, -1.46, 1.48], ["F", 1.47, 1.47, 1.48], ["F", -1.47, 1.47, -1.48], ["F", -1.48, 1.47, 1.47], ["Ca", -0.01, 2.71, 2.72], ["Ca", -0.01, -2.71, 2.72], ["Ca", 2.72, 2.71, 0.01], ["Ca", 0.01, -2.71, -2.72], ["Ca", 2.72, -2.71, 0.01], ["Ca", -2.72, 2.72, -0.01], ["Ca", 2.72, 0.0, 2.72], ["Ca", -2.72, -2.71, -0.01]]}}}, "notes": {"on all the methods": ["Charges from +1 to −1 were calculated, in a supercell of 60 atoms whose images lie 10.2 Å apart. There, at one mean-value k-point, away from Γ, VASP relaxed twelve defect structures with PBEsol, and then, with r²SCAN, the best at each charge that the defect held. A relaxation stops, often at its first step in the second functional, once it is predicted to gain under 4 meV more in the first or 8 meV in the second (16 after its first step), and that gain is counted. One that runs out of steps may have up to 50 meV left. The size correction (after Kumagai and Oba) uses a static permittivity of 7.2. Of the structures in PBEsol, 4 began from random distortions, at a charge of −1. Where PBEsol left other forms near the best there, the lowest few were relaxed in r²SCAN too. That stage found no clearly lower state that is counted.", "Only the nearest neighbours are listed, so longer bonds may be left out.", "Every value leaves out spin–orbit coupling, which in r²SCAN hardly changes the host's gap.", "The host was relaxed with its symmetry kept. On a coarser k-mesh that both codes took, VASP's gap with the supercell's PAW files differs from our DFT code's in HSE06 by −0.006 eV (−0.1%), and in DD-RSH-CAM by −0.030 eV (−0.2%).", "DD-RSH-CAM's share of exact exchange comes from the electronic permittivity in r²SCAN, and wasn't made self-consistent. Fitted to the screening in the random-phase approximation on r²SCAN's bands, its inverse range is 1.51 Å⁻¹.", "The search can still miss a lower structure. In 91 settled defects of a random sample, twelve further random starting structures at each charge that they held lowered the least energy at some Fermi level by over 0.1 eV in 11, in r²SCAN's first supercell. The median of those falls was 0.4 eV (17% of the gap), and the largest 1.9 eV. Counting unstable charges too, 27 of 424 states fell by over 0.1 eV. This record's values include no such further random structures.", "To scale any error here, 0.1 eV is 1.1% of this crystal's gap in HSE06. The tests and other runs of ours that the methods' notes cite mostly used earlier builds of the programs."], "on r²SCAN": ["Aligned by the mean electrostatic potential, HSE06's valence-band top lies 1.04 eV below r²SCAN's, and its conduction-band bottom 0.37 eV above r²SCAN's, whose gap is 8.04 eV with the supercell's settings. Unless it is said below, a deep level stays put while those edges move, so its depth changes by that edge's shift.", "With r²SCAN, VASP also relaxed the states that are stable or nearly so in a larger supercell, of 117 atoms whose images lie 12.8 Å apart, and corrected them likewise. That changed their energies by 0.00 eV at 0 with the hole trapped and +0.04 eV at −1. The results include those changes, while the structures and the relaxation that follows a capture are the first cell's. Any other charge takes the change of the nearest one that was repeated without a trapped carrier. Counting from the valence-band top, the first cell alone gave (0/−1) at 2.41 eV.", "At the level (0/−1) the hole is localised on a pair of F that were 2.66 Å apart. Its energy is taken from the orbital that it empties, in the distorted cell with that orbital filled, since r²SCAN would spread it out, and moves with the valence-band top from r²SCAN to HSE06. It isn't known whether the defect can turn positive, since no starting structure put a second hole into the first one's distortion.", "At a charge of −1, it has 8 F at 2.55 Å, where Ca had 8 F at 2.35 Å. At a charge of 0 the defect has the localised hole. It is shared by two F, which close from 2.66 to 1.97 Å and hold 51% and 45% of its orbital.", "At a charge of 0 the defect can capture an electron from the conduction-band bottom, which frees 7.00 eV. The atoms then move, by 3.8 amu^½ Å in mass-weighted distance, and give 2.79 eV to phonons, so the emission peaks at 4.21 eV. Of that relaxation, 0.64 eV is the correction for the cell's size, mostly for the ions' polarisation beyond it. The motion and its forces are only those within the cell. By the forces that set off that motion, the phonons' mean energy is 54 meV, and so the Huang–Rhys factor is 52. That makes the band 0.91 eV wide at half its height in the cold, and 1.03 eV at 300 K. The two states' parabolas cross 1.6 eV up, which is the classical barrier to capture without light. Any error in HSE06's gap passes into these energies. Stiff modes rule the phonons' mean energy, so the Huang–Rhys factor is a lower bound. In our tests of an earlier version of this method in GaN, emission peaks were 0.15 to 0.9 eV too low, or 4 to 26% of its gap.", "By this method a hole also traps itself in the perfect crystal, by 1.76 eV, so no more than the rest of its depth binds it to the defect.", "F₂ is taken as no richer than at 1000 K and 1 bar, and all else is at 0 K. With the Fermi level less than 6.16 eV below the conduction-band bottom its energy is below zero, so it would form until it had pushed the Fermi level back.", "HSE06 often makes so wide a gap too narrow, by a few tenths of an eV or, in the widest, by over 2 eV, so levels may lie further from one edge or both than is given, and one just inside the true gap may be missed. The edges' error also passes into the formation energies of charged states, and of those with a shallow or localised carrier.", "The chemical potentials rest on energies at 0 K in r²SCAN, by our DFT code, of the elements, the host and any competing phases, each relaxed within its symmetry and searched for lower magnetic states in small cells. Those phases were picked from lists of known and predicted crystals by earlier calculations and learned potentials' estimates, so one may have been missed. Unmeasured cells that seem to be only the host with a little of the guest weren't counted."], "on HSE06": ["Our DFT code then relaxed the perfect cell and three of the defect's structures in HSE06, on the same lattice. The perfect cell's atoms hardly moved. The valence-band top is the perfect cell's highest level, moved by HSE06's step from its k-point to the true top, and the gap of 9.4 eV is HSE06's by our DFT code.", "At each structure's end our DFT code searched for a lower electronic state, with the net spin free. The atoms were held in that search, so it can miss a state that is lower only once they have moved. For the states that count it found none more than 0.03 eV lower.", "At a charge of +1 the defect was also relaxed from this hybrid's state at a charge of 0, with a further hole put on another F nearby, which gave the state that counts, whose gain on relaxing is from there. It takes the larger supercell's change at 0, whatever is said of its own charge.", "With r²SCAN, VASP also relaxed the states that are stable or nearly so in a larger supercell, of 117 atoms whose images lie 12.8 Å apart, and corrected them likewise. That changed their energies by 0.00 eV at 0 and +0.04 eV at −1. HSE06 wasn't run in that cell, and its energies at those charges are given the same changes. Any other charge takes the change of the nearest one that was repeated without a trapped carrier. Where its own hole is spread and not trapped, that state takes the change of the one without it.", "As the Fermi level rises through the gap, the defect's charge goes from +1 to 0, then −1. (+1/0) lies 0.71 eV above the valence-band top and 8.73 eV below the conduction-band bottom. (0/−1) lies 1.07 eV above the valence-band top and 8.37 eV below the conduction-band bottom.", "Counting from the valence-band top, the study from r²SCAN's energies, in the same gap, has (0/−1) at 2.45 eV. That study's energy at a charge of 0 isn't plain r²SCAN's, whose self-interaction tends to spread a carrier. The trapped hole's energy is taken from its orbital, as calculated in the same structure without that carrier.", "At a charge of −1, it has 8 F at 2.55 Å, where Ca had 8 F at 2.35 Å. At a charge of 0, with one unpaired electron and 97% of the atoms' spin on two F, it has 8 F at 2.51 to 2.69 Å, where Ca had 8 F at 2.35 Å. At a charge of +1, with two unpaired electrons and 96% of the atoms' spin on four F, it has 8 F at 2.50 to 2.65 Å, where Ca had 8 F at 2.35 Å.", "The defect's own relaxation in HSE06 gained 1.09 eV at +1, 0.02 eV at 0 and 0.00 eV at −1. With self-interaction taken out, the study in r²SCAN traps a hole 2.45 eV from the valence-band top, at a charge of 0. Methods can differ by half an eV or more on such a carrier, even on one structure.", "At a charge of 0 the defect can capture an electron from the conduction-band bottom, which frees 8.37 eV. The atoms then move, by 4.0 amu^½ Å in mass-weighted distance, and give 3.02 eV to phonons, so the emission peaks at 5.35 eV. Of that relaxation, 0.52 eV is the correction for the cell's size, mostly for the ions' polarisation beyond it. The motion and its forces are only those within the cell. By the forces that set off that motion, the phonons' mean energy is 57 meV, and so the Huang–Rhys factor is 53. That makes the band 0.98 eV wide at half its height in the cold, and 1.09 eV at 300 K. The two states' parabolas cross 2.4 eV up, which is the classical barrier to capture without light. Any error in HSE06's gap passes into these energies. Stiff modes rule the phonons' mean energy, so the Huang–Rhys factor is a lower bound. This hybrid's light, as it's calculated here, wasn't checked against measurement.", "HSE06 often makes so wide a gap too narrow, by a few tenths of an eV or, in the widest, by over 2 eV, so levels may lie further from one edge or both than is given, and one just inside the true gap may be missed.", "The search can miss holes that are trapped on separate anions, and the hybrid was given a further start for them only where its notes say so, on one choice of atoms. So a state with several holes may lie lower than any here, by some tenths of an eV or more, which would move or add levels on the valence band's side.", "A further hole began with its spin parallel to the others. "], "on DD-RSH-CAM": ["Our DFT code then relaxed the perfect cell and three of the defect's structures in DD-RSH-CAM, on the same lattice. The perfect cell's atoms hardly moved. The valence-band top is the perfect cell's highest level, moved by DD-RSH-CAM's step from its k-point to the true top, and the gap of 13.3 eV is DD-RSH-CAM's by our DFT code. DD-RSH-CAM's share of exact exchange falls from 100% at short range to 46% at long range, which is the inverse of the crystal's electronic permittivity, and is half way between at 0.3 Å.", "A charge of +1 isn't counted, since its last carriers may belong to the host, and stay near the defect only in so small a cell. But it may be a real state of the defect.", "At each structure's end our DFT code searched for a lower electronic state, with the net spin free. The atoms were held in that search, so it can miss a state that is lower only once they have moved. For the states that count it found none more than 0.03 eV lower.", "At a charge of +1 the defect was also relaxed from this hybrid's state at a charge of 0, with a further hole put on another F nearby, which gave the state that counts, whose gain on relaxing is from there. It takes the larger supercell's change at 0, whatever is said of its own charge.", "With r²SCAN, VASP also relaxed the states that are stable or nearly so in a larger supercell, of 117 atoms whose images lie 12.8 Å apart, and corrected them likewise. That changed their energies by 0.00 eV at 0 and +0.04 eV at −1. DD-RSH-CAM wasn't run in that cell, and its energies at those charges are given the same changes. Any other charge takes the change of the nearest one that was repeated without a trapped carrier. Where its own hole is spread and not trapped, that state takes the change of the one without it.", "As the Fermi level rises through the gap, the defect's charge seems to go from +1 to 0, then −1. (+1/0) isn't settled, and came out 3.11 eV above the valence-band top and 10.23 eV below the conduction-band bottom. (0/−1) lies 3.72 eV above the valence-band top and 9.62 eV below the conduction-band bottom.", "Counting from the valence-band top, the study from r²SCAN's energies, in HSE06's gap of 9.4 eV, has (0/−1) at 2.45 eV. That puts (0/−1) 7.00 eV below HSE06's conduction-band bottom. That study's energy at a charge of 0 isn't plain r²SCAN's, whose self-interaction tends to spread a carrier. The trapped hole's energy is taken from its orbital, as calculated in the same structure without that carrier.", "At a charge of −1, it has 8 F at 2.56 Å, where Ca had 8 F at 2.35 Å. At a charge of 0, with one unpaired electron and 97% of the atoms' spin on two F, it has 8 F at 2.51 to 2.70 Å, where Ca had 8 F at 2.35 Å. At a charge of +1, with two unpaired electrons and 95% of the atoms' spin on three F, it has 8 F at 2.43 to 2.66 Å, where Ca had 8 F at 2.35 Å.", "The defect's own relaxation in DD-RSH-CAM gained 0.64 eV at +1, 0.08 eV at 0 and 0.00 eV at −1. With self-interaction taken out, the study in r²SCAN traps a hole 2.45 eV from the valence-band top, at a charge of 0. Methods can differ by half an eV or more on such a carrier, even on one structure.", "At a charge of 0 the defect can capture an electron from the conduction-band bottom, which frees 9.62 eV. The atoms then move, by 4.1 amu^½ Å in mass-weighted distance, and give 3.46 eV to phonons, so the emission peaks at 6.16 eV. Of that relaxation, 0.56 eV is the correction for the cell's size, mostly for the ions' polarisation beyond it. The motion and its forces are only those within the cell. By the forces that set off that motion, the phonons' mean energy is 63 meV, and so the Huang–Rhys factor is 55. That makes the band 1.10 eV wide at half its height in the cold, and 1.20 eV at 300 K. The two states' parabolas cross 2.7 eV up, which is the classical barrier to capture without light. Any error in DD-RSH-CAM's gap passes into these energies. Stiff modes rule the phonons' mean energy, so the Huang–Rhys factor is a lower bound. This hybrid's light, as it's calculated here, wasn't checked against measurement.", "In our tests on seven alkali halides, DD-RSH-CAM's gap was within 0.45 eV of the measured one in five, and 0.8 and 1.3 eV too wide in the two fluorides. So this gap may be too wide, and levels may lie nearer one edge or both than is given.", "The search can miss holes that are trapped on separate anions, and the hybrid was given a further start for them only where its notes say so, on one choice of atoms. So a state with several holes may lie lower than any here, by some tenths of an eV or more, which would move or add levels on the valence band's side.", "A further hole began with its spin parallel to the others. "]}, "run_times": ["HSE06 single point, with a search for lower states, in our DFT code, 2 runs (60 atoms): 194 to 206 s each on 8 vCPUs (AMD EPYC, Intel Xeon).", "HSE06 relaxation, with a search for lower states, in our DFT code, 5 runs (60 atoms): 82 to 2,092 s each on 8 vCPUs (AMD EPYC, Intel Xeon).", "HSE06 band edges of the host in our DFT code (3 atoms): 7 s on 16 vCPUs (AMD EPYC).", "DD-RSH-CAM single point, with a search for lower states, in our DFT code, 2 runs (60 atoms): 146 to 270 s each on 8 vCPUs (AMD EPYC).", "DD-RSH-CAM relaxation, with a search for lower states, in our DFT code, 5 runs (60 atoms): 139 to 8,547 s each on 8 vCPUs (AMD EPYC, Intel Xeon).", "DD-RSH-CAM band edges of the host in our DFT code (3 atoms): 8 s on 16 vCPUs (AMD EPYC).", "HSE06 single point of a reference in our DFT code, 2 runs (1 atoms): 13 to 16 s each on 8 vCPUs (AMD EPYC).", "r²SCAN single point, with a search for lower states, in our DFT code, 3 runs (60 atoms): 30 to 35 s each on 8 vCPUs (AMD EPYC).", "r²SCAN single point of a reference in our DFT code, 2 runs (1 atoms): 3 s each on 8 vCPUs (AMD EPYC)."]}